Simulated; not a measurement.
{"material": "amorphous Si₉₁B₉ oxynitride with 90% N", "nominal_atomic_percent": {"B": 3.83, "N": 51.67, "O": 5.74, "Si": 38.75}, "how_its_cells_were_made": "The learned potential PET-MAD-S 1.6 cooled 6 melts of about 101 atoms (starting temperature 3900 to 4300 K) at 110 to 120 K/ps, with its pressure corrected to DFT's, to 45% of their starting temperature, and then to 300 K in a few ps. VASP, in r²SCAN+rVV10 without spin, then relaxed each glass's atoms and volume at 0 K. Springs kept the hot anions from pairing. So fast a quench leaves more disorder than a real glass has, and the composition may really crystallise or unmix.", "caution": "Some of these results are doubtful; see the notes after them.", "cell": "Number 2 of 6. One cell's values scatter about the glass's.", "atoms_in_the_cell": {"B": 4, "N": 52, "O": 6, "Si": 39}, "structure": {"method": "A learned potential's quench, last relaxed in r²SCAN+rVV10 by our DFT code.", "cubic_cell_side_angstrom": 10.383, "positions_angstrom": {"B": [[8.76, 1.4, 0.18], [0.1, 7.91, 8.43], [8.94, 3.56, 8.17], [1.58, 6.11, 3.71]], "N": [[2.45, 7.21, 3.53], [5.07, 5.94, 3.83], [3.79, 3.0, 3.08], [0.48, 7.95, 7.17], [1.79, 2.32, 9.19], [5.23, 3.12, 9.28], [6.44, 1.36, 7.24], [9.2, 2.07, 7.79], [3.38, 4.89, 5.25], [5.02, 7.45, 1.25], [7.52, 1.63, 9.84], [8.07, 4.5, 0.38], [1.95, 5.06, 2.83], [1.29, 8.88, 5.11], [7.6, 7.65, 10.36], [4.09, 0.53, 8.6], [0.0, 1.17, 5.42], [0.92, 5.93, 5.0], [7.54, 3.96, 8.33], [2.91, 4.79, 8.45], [1.14, 3.37, 6.92], [1.16, 4.04, 0.48], [10.04, 4.36, 8.81], [2.12, 6.83, 0.75], [9.12, 10.37, 0.51], [3.7, 2.48, 7.12], [6.69, 8.83, 5.99], [4.02, 8.36, 4.9], [8.68, 3.71, 3.03], [9.29, 4.44, 5.83], [9.86, 6.09, 0.95], [5.33, 2.9, 5.0], [10.21, 8.19, 9.69], [1.5, 0.81, 1.1], [8.96, 7.28, 5.15], [5.2, 4.97, 6.87], [1.31, 3.16, 4.4], [2.7, 0.76, 3.85], [3.76, 4.4, 0.78], [7.1, 4.89, 5.09], [1.44, 0.47, 7.38], [5.56, 8.39, 8.68], [6.21, 3.26, 1.37], [7.9, 1.96, 4.88], [7.22, 5.99, 2.17], [9.73, 2.42, 0.43], [10.23, 0.86, 3.05], [8.06, 9.6, 8.35], [5.37, 0.48, 4.63], [3.11, 9.25, 2.27], [7.48, 6.62, 7.36], [5.61, 5.75, 9.44]], "O": [[3.04, 8.75, 7.45], [4.13, 1.4, 1.26], [3.36, 8.83, 10.06], [6.5, 8.27, 3.62], [8.48, 9.77, 4.2], [0.32, 8.69, 1.81]], "Si": [[1.65, 9.27, 6.77], [3.62, 4.25, 6.95], [2.69, 1.4, 8.09], [7.47, 4.2, 2.05], [7.84, 1.05, 8.23], [2.62, 8.89, 3.93], [6.96, 8.35, 7.62], [3.38, 8.02, 1.09], [1.35, 3.9, 8.6], [6.51, 5.27, 7.98], [8.23, 5.85, 5.94], [5.87, 7.34, 10.07], [5.42, 4.67, 5.14], [8.25, 3.68, 4.61], [0.28, 7.47, 5.48], [1.04, 2.27, 0.31], [8.2, 6.24, 0.8], [0.05, 10.34, 1.63], [3.73, 6.65, 4.53], [6.88, 3.27, 9.98], [4.06, 9.23, 8.66], [8.63, 9.03, 9.89], [4.54, 3.03, 1.54], [4.25, 1.76, 4.22], [0.28, 1.78, 6.97], [2.94, 0.53, 1.96], [5.45, 9.2, 4.88], [0.5, 7.4, 0.77], [0.56, 4.26, 5.56], [1.08, 1.5, 4.13], [2.67, 3.97, 3.85], [4.3, 4.58, 9.56], [5.03, 1.9, 8.09], [9.82, 4.28, 0.19], [2.26, 5.13, 1.18], [5.91, 6.86, 2.66], [9.1, 0.88, 4.36], [7.82, 8.45, 4.75], [6.38, 1.66, 5.54]]}}, "density": {"method": "The volume that VASP's r²SCAN+rVV10 gave after the learned potential's quench.", "known_error": "It was 4% from the measured density (root mean square) in 45 oxide glasses and dense films.", "g_per_cm3": 2.91}, "thermal_conductivity": {"method": "Calculated by the harmonic theory of Allen and Feldman, in r²SCAN+rVV10 without spin, by our plane-wave PAW DFT code. That relaxed the cell's atoms again at its volume, to 0.003 eV/Å, and found its force constants by perturbation theory, at 500 eV and Γ. They were interpolated to 4×4×4 wavevectors, with the long-ranged forces of the Born charges. A mode's diffusivity sums its couplings to the others by the heat flux, and we gave that sum's delta function a Gaussian's standard deviation of 1.9 meV, which is four spacings of the lower half of the modes. The modes have Bose–Einstein statistics, and the structure is frozen at every temperature. Anharmonicity, the long free paths of sound waves, any electrons' heat and a film's interfaces are left out.", "known_error": "It usually reads low, and it failed its check on films. For about 55 bulk oxide glasses at room temperature, it gave a median 0.8 of the measured value, and 0.65 to 1.1 for eight in ten. About a quarter of those were measured as diffusivities, which we multiplied by our own heat capacities. For 19 oxide and nitride films the median was 0.8 too, but that range was 0.5 to 1.6, and it predicted the changes between one laboratory's films no better than assuming none. In–Zn and In–Ga–Zn oxides read 0.45 to 0.75, and no oxide of Hf or Zr could be checked. Other temperatures are nearly unchecked, and the cold values can be much lower still, as Si₃N₄'s was at 100 K.", "cautions": ["Some of these results are doubtful; see the notes after them."], "at_300_k_w_per_m_k": 1.4, "along_x_y_and_z_at_300_k_w_per_m_k": [1.6, 1.41, 1.18], "by_temperature_w_per_m_k": {"100 K": 0.486, "150 K": 0.804, "200 K": 1.06, "250 K": 1.25, "300 K": 1.4, "400 K": 1.59, "500 K": 1.71, "600 K": 1.79}, "notes_on_the_results": {"cautions": ["In this cell, halving or doubling the Gaussian changes the value at 100 K by 18%."]}}, "dielectric_response": {"method": "Perturbation theory in r²SCAN+rVV10 by our DFT code, on a shifted 2×2×2 mesh, with the ions' part from the harmonic modes at Γ. One soft mode can dominate that part in a cell.", "known_error": "These weren't themselves checked against measurements. In 356 oxide cells both constants were a median 2% above those of a method in VASP, whose static constant erred by about 25% against measured oxides. That one was 1.6 to 1.8 times too high for five of nine films with much La or Zr, and only 0.4 to 0.6 of the four highest measured constants, those of Nb₂O₅, SrTa₂O₆, LaLuO₃ and a bismuth borate.", "electronic_dielectric_constant": 3.94, "static_dielectric_constant": 8.14, "mean_born_charges_e": {"B": 2.07, "N": -2.4, "O": -2.08, "Si": 3.31}}, "notes_on_the_results": {"caution": ["In this cell, as last relaxed in r²SCAN+rVV10 by our DFT code, boron has only two neighbours within 2 Å at 1 of 4 sites. The learned potential's fast quench often leaves such atoms, which a real glass needn't have. In r²SCAN+rVV10, cells with them typically have a harmonic mode at 1,800 to 2,100 cm⁻¹, which cells without them lack."]}, "run_times": ["r²SCAN+rVV10 relaxation, perturbation theory with a field and Allen–Feldman sums in our DFT code (101 atoms): 392 s on 16 vCPUs (AMD EPYC)."]}